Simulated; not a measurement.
{"formula": "EuCuAs", "space_group": "P6_3/mmc", "property": "electric field gradients and quadrupole couplings", "method": {"name": "r²SCAN", "program": "dft", "known_error": "In our tests on 74 crystals, none a known magnet or with a U, 83 quadrupole couplings lay typically 10% from the measured ones, but small ones can be far off, and in four salts with nearly degenerate d orbitals Fe's Mössbauer splittings were mostly 1.6 to 3 times too large."}, "notes": ["The gradients are for atoms at rest. Vzz is the tensor's principal value of largest size. A coupling is the size of eQVzz/h, for the isotope's tabulated quadrupole moment Q (Stone, IAEA, INDC(NDS)-0833, 2021).", "Spin–orbit coupling is left out, which can move the gradients at and beside Eu. In our tests it moved some heavy elements' by next to nothing, and Bi's in Bi₂Se₃ by over half.", "We haven't compared a gradient at Eu with measurement, so the known error doesn't cover it.", "The gradients are those of the magnetic state, whose order, uneven filling of the orbitals or slight distortion can give a site a gradient or an asymmetry that the structure's symmetry forbids. Where it makes a site's atoms differ, the largest is given. An NQR line leaves out the hyperfine field of that order, which would split it.", "The remaining notes are on the crystal's structure and ground state.", "r²SCAN puts Eu's filled 4f levels too high, which narrows the gap of a compound of divalent Eu or closes it, and its volume can be 5% too small.", "r²SCAN can choose the wrong magnetic order in a metal."], "caution": "Some of these results are doubtful; see the notes after them.", "values": {"sites": {"Eu": {"Vzz_1e21_V_per_m2": -2.86, "asymmetry": 0.0, "isotope": "151Eu", "quadrupole_coupling_size_MHz": 62.4, "highest_NQR_line_MHz": 18.7}, "Cu": {"Vzz_1e21_V_per_m2": 8.34, "asymmetry": 0.0, "Vzz_axis": "along c", "isotope": "63Cu", "quadrupole_coupling_size_MHz": 44.4, "highest_NQR_line_MHz": 22.2}, "As": {"Vzz_1e21_V_per_m2": -4.98, "asymmetry": 0.0, "isotope": "75As", "quadrupole_coupling_size_MHz": 37.5, "highest_NQR_line_MHz": 18.7}}}, "structure": {"cell": {"a": 4.184, "c": 8.326}, "sites": [["Eu", "2a", 0, 0, 0], ["Cu", "2c", "1/3", "2/3", 0.25], ["As", "2d", "1/3", "2/3", 0.75]], "relaxed_in": "r²SCAN", "starting_structure": "a calculated one from the Materials Project"}, "ground_state": {"method": "r²SCAN", "program": "dft", "energy_above_hull_meV_per_atom": 0, "magnetic_order": "ferromagnetic"}, "notes_on_the_results": {"notes": ["By Löwdin's projections, Cu's d orbitals hold 9.74 electrons, and dxy + dx²−y² − (dxz + dyz)/2 − dz² is −0.03, with z along the axis of Vzz. These counts move charge from anions to cations, so they compare only between sites with like neighbours, and to about 0.03 electron. A positive imbalance makes Vzz more positive, but uneven p orbitals, which aren't counted, often outweigh it.", "At Eu and As, a coarser mesh of k-points may change the gradient by up to a quarter, or by 0.04 × 10²¹ V/m² where it is small."]}, "run_times": {"this_property": ["r²SCAN single point with electric field gradients, 2 runs (6 atoms, spin-polarised): 29 s (1,800 k-points) and 55 s (4,000 k-points) on 16 vCPUs (AMD EPYC).", "r²SCAN single point (6 atoms, 864 k-points, spin-polarised): 76 s on 4 vCPUs (AMD EPYC).", "Together these used 27 vCPU-minutes."]}}